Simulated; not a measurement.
{"material": "amorphous Nd₂Zn₂O₅ on Si", "family": "amorphous insulators on silicon, germanium and other cubic channels", "design": {"channel": "Si", "host": "Nd", "guest": "Zn", "share": 0.5, "nitrogen": 0}, "what": "one periodic stack of amorphous Nd₂Zn₂O₅ and Si(001), with two interfaces", "formula": "Nd26Zn26O81Si88", "method": "A stack is periodic, with two abrupt interfaces on Si(001), and has no native oxide, interlayer, hydrogen or fixed charge. The insulator has just enough extra anions to take the electrons of the faces' cut bonds. The insulator was melted and quenched between the faces by the learned potential PET-MAD, with every mass set to 25 u, under restraints that keep the channel whole, its back bonds free of anions, the anions apart and the film unpolarised. Then r²SCAN relaxed it for up to about eight steps at one k-point, with the channel's inner planes held, and lined up the two sides by the potentials at their atoms. The insulator's edges are medians over 6 cells of the glass alone, which PET-MAD quenched and r²SCAN relaxed. They are from PBE0 with 1/ε∞ of exact exchange, in one snapshot of PET-MAD's zero-point and 300 K vibrations. The channel's edges are HSE06's at r²SCAN's lattice, with the valence edge raised as spin–orbit coupling raises r²SCAN's. The code is our DFT code, but for the channel's lattice and spin–orbit shift and the glass's ε∞, which are VASP's.", "check_against_measurements": {"summary": "This method failed its check, against internal photoemission from one group on 12 channels and photoemission from seven groups on silicon. Between channels, a change in the insulator's conduction edge over the channel's valence edge was 0.68 eV off (root mean square), where 0.5 was allowed and predicting no change gives 0.70. A change of insulator was 0.69 eV off for electrons, against 0.64, and 0.87 for holes, against 0.92. Without silica, both were about twice as far off as predicting no change. Against internal photoemission, the conduction edges of insulators other than silica lay 0.5 eV too low on silicon, on average, and 0.5 eV too high on germanium. Barriers for holes were 0.7 eV too high on average, and Al₂O₃'s and HfO₂'s on silicon 0.9 to 2.3 eV too high. Nine of the alloy channels weren't compared, SiGe among them. The channel's gap, which the barrier for electrons subtracts, is unchecked, as are the density, the permittivity and the bonds.", "properties": {}}, "known_limit": "Where our DFT code holds a lanthanide's 4f shell in the core, it uses pslibrary's PAW files with an added f projector. That projector was set by agreement with VASP, so a repeat in VASP isn't wholly independent.", "caveats": ["The potential feels no long-range field, and it sets where the ions near the interface end up, and so the interface's dipole. Melting eight pairs again in r²SCAN moved their mean barriers by up to 0.7 eV, and the standard errors leave that out.", "A stack has a gap if r²SCAN gives it over 0.3 eV at its one k-point. The others are averaged in, and the mean is unsound if they are the majority.", "The learned potential treated Nd as La. DFT has Nd with its 4f shell in the core, so the edges leave out any 4f levels.", "By our own rule, a cell is partly crystallised if its cations' strongest Bragg peak is over half a perfect crystal's. Glassy ones have 0.15 to 0.4 of it, and some lie between.", "The hybrid's gaps of these glasses can miss those of real films by about 2 eV either way. Silica's is 9.9 eV against a measured 8.9 (Afanas'ev and Stesmans, 2000)."], "this_stack": {"electron_barrier_ev": 1.109, "hole_barrier_ev": 2.093, "r2scan_gap_at_one_k_point_ev": 0.114}, "mean_of_all_stacks": {"electron_barrier_ev": 0.673, "hole_barrier_ev": 2.53, "percent_with_a_gap": 70.0}, "partly_crystallised": false, "strongest_bragg_peak_of_the_cations": 0.212, "mean_atom_of_the_channel_faces": {"bonds_to_insulator_anions": 2.0, "bonds_to_insulator_cations": 0.0, "bonds_along_the_face": 0.0, "share_with_under_four_bonds": 0.0}, "largest_force_left_ev_angstrom": 0.384, "quench_ps": 13.8, "structure_from_learned_potential": {"lattice_angstrom": [[10.88, 0.0, 0.0], [0.0, 10.88, 0.0], [0.0, 0.0, 32.617]], "sites_fractional": [["Si", 0.0211, 0.0209, 0.4204], ["Si", 0.2322, 0.2272, 0.4134], ["Si", 0.9738, 0.4891, 0.4191], ["Si", 0.2824, 0.7628, 0.4196], ["Si", 0.4894, 0.9775, 0.4145], ["Si", 0.7746, 0.2703, 0.4206], ["Si", 0.5187, 0.5146, 0.418], ["Si", 0.7257, 0.7226, 0.4138], ["Si", 0.1214, 0.3791, 0.3775], ["Si", 0.3766, 0.1196, 0.3737], ["Si", 0.1259, 0.8692, 0.3804], ["Si", 0.3788, 0.6218, 0.3751], ["Si", 0.6282, 0.3715, 0.377], ["Si", 0.8782, 0.1258, 0.3776], ["Si", 0.6259, 0.8699, 0.373], ["Si", 0.8704, 0.6194, 0.3734], ["Si", 0.9999, 0.2515, 0.3343], ["Si", 0.2462, 0.994, 0.3343], ["Si", 0.0005, 0.7499, 0.3354], ["Si", 0.2486, 0.4994, 0.3346], ["Si", 0.5014, 0.25, 0.3342], ["Si", 0.7525, 0.0019, 0.3346], ["Si", 0.4987, 0.7477, 0.3323], ["Si", 0.7466, 0.4956, 0.3326], ["Si", 0.125, 0.125, 0.2919], ["Si", 0.375, 0.375, 0.2919], ["Si", 0.125, 0.625, 0.2919], ["Si", 0.375, 0.875, 0.2919], ["Si", 0.625, 0.125, 0.2919], ["Si", 0.875, 0.375, 0.2919], ["Si", 0.625, 0.625, 0.2919], ["Si", 0.875, 0.875, 0.2919], ["Si", 0.0, 0.0, 0.2502], ["Si", 0.25, 0.25, 0.2502], ["Si", 0.0, 0.5, 0.2502], ["Si", 0.25, 0.75, 0.2502], ["Si", 0.5, 0.0, 0.2502], ["Si", 0.75, 0.25, 0.2502], ["Si", 0.5, 0.5, 0.2502], ["Si", 0.75, 0.75, 0.2502], ["Si", 0.125, 0.375, 0.2085], ["Si", 0.375, 0.125, 0.2085], ["Si", 0.125, 0.875, 0.2085], ["Si", 0.375, 0.625, 0.2085], ["Si", 0.625, 0.375, 0.2085], ["Si", 0.875, 0.125, 0.2085], ["Si", 0.625, 0.875, 0.2085], ["Si", 0.875, 0.625, 0.2085], ["Si", 0.0, 0.25, 0.1668], ["Si", 0.25, 0.0, 0.1668], ["Si", 0.0, 0.75, 0.1668], ["Si", 0.25, 0.5, 0.1668], ["Si", 0.5, 0.25, 0.1668], ["Si", 0.75, 0.0, 0.1668], ["Si", 0.5, 0.75, 0.1668], ["Si", 0.75, 0.5, 0.1668], ["Si", 0.125, 0.125, 0.1251], ["Si", 0.375, 0.375, 0.1251], ["Si", 0.125, 0.625, 0.1251], ["Si", 0.375, 0.875, 0.1251], ["Si", 0.625, 0.125, 0.1251], ["Si", 0.875, 0.375, 0.1251], ["Si", 0.625, 0.625, 0.1251], ["Si", 0.875, 0.875, 0.1251], ["Si", 0.0009, 0.9994, 0.0813], ["Si", 0.2478, 0.253, 0.0833], ["Si", 0.0004, 0.5017, 0.0826], ["Si", 0.2473, 0.7531, 0.0803], ["Si", 0.4979, 0.0032, 0.0837], ["Si", 0.7498, 0.2501, 0.0808], ["Si", 0.5014, 0.5003, 0.0828], ["Si", 0.7524, 0.7492, 0.0845], ["Si", 0.1242, 0.3787, 0.0402], ["Si", 0.3798, 0.134, 0.0421], ["Si", 0.1279, 0.8825, 0.0351], ["Si", 0.3753, 0.6233, 0.0403], ["Si", 0.6292, 0.3823, 0.0387], ["Si", 0.8725, 0.1208, 0.0382], ["Si", 0.6263, 0.8767, 0.045], ["Si", 0.8785, 0.6297, 0.0412], ["Si", 0.0092, 0.2412, 0.9984], ["Si", 0.2373, 0.043, 0.9972], ["Si", 0.9802, 0.7683, 0.9959], ["Si", 0.2774, 0.4739, 0.9981], ["Si", 0.4892, 0.2714, 0.9981], ["Si", 0.7612, 0.9698, 0.9981], ["Si", 0.5193, 0.7405, 0.0032], ["Si", 0.733, 0.5335, 0.9975], ["O", 0.4815, 0.8111, 0.9614], ["O", 0.2927, 0.0401, 0.9507], ["O", 0.7918, 0.1085, 0.761], ["O", 0.1369, 0.2749, 0.8833], ["O", 0.894, 0.3326, 0.5747], ["O", 0.7873, 0.7742, 0.4552], ["O", 0.4127, 0.2274, 0.8717], ["Nd", 0.5031, 0.2392, 0.4807], ["Nd", 0.8347, 0.5741, 0.7668], ["O", 0.5666, 0.2737, 0.5483], ["Nd", 0.4963, 0.0382, 0.9193], ["O", 0.2892, 0.6571, 0.6458], ["Nd", 0.203, 0.1331, 0.5145], ["O", 0.4418, 0.6369, 0.7372], ["O", 0.872, 0.8845, 0.7205], ["O", 0.7181, 0.2209, 0.463], ["Nd", 0.7274, 0.7535, 0.9181], ["Zn", 0.732, 0.2918, 0.5609], ["O", 0.8608, 0.8593, 0.9847], ["Zn", 0.5472, 0.3769, 0.7708], ["Zn", 0.3476, 0.7371, 0.6996], ["Nd", 0.9655, 0.7648, 0.674], ["Zn", 0.1009, 0.6032, 0.825], ["Zn", 0.329, 0.5185, 0.7676], ["O", 0.0008, 0.4759, 0.8017], ["Zn", 0.1537, 0.5434, 0.6381], ["O", 0.3939, 0.0526, 0.5231], ["Zn", 0.4272, 0.7318, 0.9115], ["O", 0.3822, 0.8774, 0.4308], ["O", 0.7022, 0.4289, 0.7949], ["O", 0.2497, 0.085, 0.6546], ["O", 0.0307, 0.6238, 0.7247], ["O", 0.457, 0.5838, 0.8801], ["O", 0.9066, 0.3888, 0.7268], ["Nd", 0.4705, 0.7198, 0.8208], ["Zn", 0.4245, 0.373, 0.5679], ["Nd", 0.7768, 0.9677, 0.4976], ["Zn", 0.0928, 0.1633, 0.8395], ["Nd", 0.3516, 0.1483, 0.8024], ["O", 0.4597, 0.9325, 0.8007], ["O", 0.3995, 0.113, 0.73], ["O", 0.7898, 0.7946, 0.6243], ["Zn", 0.9388, 0.1596, 0.575], ["O", 0.2925, 0.3101, 0.5348], ["O", 0.126, 0.5546, 0.8799], ["Nd", 0.2551, 0.5092, 0.504], ["Nd", 0.5421, 0.0471, 0.5818], ["O", 0.1177, 0.8601, 0.629], ["Nd", 0.0959, 0.8819, 0.8722], ["O", 0.7223, 0.281, 0.6494], ["O", 0.2333, 0.5188, 0.9535], ["O", 0.7628, 0.1014, 0.5638], ["O", 0.5689, 0.1984, 0.7941], ["Nd", 0.9944, 0.9992, 0.7666], ["Zn", 0.5726, 0.5607, 0.7055], ["Nd", 0.3059, 0.4222, 0.8836], ["O", 0.6325, 0.036, 0.647], ["O", 0.8134, 0.5606, 0.5352], ["O", 0.7016, 0.997, 0.9536], ["O", 0.1391, 0.3747, 0.6501], ["Zn", 0.1633, 0.1481, 0.9231], ["O", 0.9526, 0.2817, 0.9551], ["O", 0.467, 0.86, 0.6086], ["O", 0.0063, 0.7738, 0.8074], ["Zn", 0.2653, 0.9615, 0.6946], ["O", 0.1054, 0.5725, 0.5459], ["Nd", 0.6712, 0.9966, 0.8185], ["O", 0.4252, 0.3748, 0.6268], ["O", 0.7041, 0.7675, 0.7997], ["O", 0.1291, 0.1494, 0.9882], ["Zn", 0.5895, 0.3914, 0.6485], ["O", 0.4128, 0.5576, 0.5546], ["Nd", 0.7034, 0.6997, 0.5701], ["O", 0.1313, 0.8848, 0.7247], ["Zn", 0.9566, 0.497, 0.5647], ["Zn", 0.2941, 0.824, 0.6131], ["Nd", 0.6146, 0.8211, 0.6626], ["O", 0.2642, 0.7853, 0.8994], ["O", 0.0177, 0.7135, 0.9516], ["O", 0.0757, 0.0613, 0.564], ["O", 0.4661, 0.4546, 0.4594], ["O", 0.8254, 0.6232, 0.8727], ["O", 0.5543, 0.8366, 0.8785], ["Zn", 0.1301, 0.7372, 0.7582], ["Zn", 0.1037, 0.0438, 0.6257], ["O", 0.9247, 0.0874, 0.835], ["Zn", 0.0739, 0.4458, 0.7438], ["O", 0.8208, 0.3117, 0.8691], ["O", 0.8782, 0.3764, 0.43], ["O", 0.6269, 0.6419, 0.9878], ["O", 0.4162, 0.4208, 0.8098], ["Nd", 0.9372, 0.4569, 0.9032], ["O", 0.2533, 0.8247, 0.5522], ["O", 0.5455, 0.2125, 0.9575], ["O", 0.134, 0.121, 0.4303], ["O", 0.2685, 0.704, 0.4648], ["O", 0.6115, 0.8766, 0.5361], ["O", 0.8725, 0.8054, 0.5314], ["O", 0.04, 0.0258, 0.916], ["O", 0.9508, 0.1387, 0.6382], ["O", 0.8245, 0.892, 0.8762], ["Nd", 0.054, 0.7752, 0.5657], ["O", 0.2006, 0.0205, 0.8331], ["O", 0.086, 0.1951, 0.7793], ["O", 0.2903, 0.2707, 0.4563], ["O", 0.6483, 0.1148, 0.8743], ["O", 0.2397, 0.4076, 0.7345], ["O", 0.5809, 0.5838, 0.6414], ["O", 0.6051, 0.9325, 0.7256], ["Nd", 0.9279, 0.3654, 0.6565], ["Zn", 0.4205, 0.5731, 0.6144], ["Zn", 0.7294, 0.8211, 0.7447], ["Nd", 0.6289, 0.1498, 0.7175], ["Nd", 0.8845, 0.2803, 0.7958], ["Zn", 0.8834, 0.6566, 0.4906], ["O", 0.786, 0.5135, 0.9523], ["O", 0.5412, 0.3771, 0.7113], ["Nd", 0.4119, 0.8358, 0.5112], ["Zn", 0.1711, 0.6632, 0.9273], ["O", 0.9837, 0.5836, 0.6225], ["Zn", 0.4349, 0.9305, 0.7419], ["Zn", 0.7823, 0.1077, 0.6339], ["O", 0.5553, 0.0265, 0.4555], ["O", 0.6184, 0.6245, 0.4284], ["O", 0.9703, 0.9905, 0.4653], ["O", 0.3791, 0.3685, 0.9843], ["Nd", 0.8524, 0.111, 0.9049], ["Nd", 0.3065, 0.2826, 0.6823], ["O", 0.2499, 0.6621, 0.7959], ["Nd", 0.6052, 0.3244, 0.8572], ["O", 0.0117, 0.563, 0.4599], ["O", 0.7198, 0.6632, 0.7117], ["Zn", 0.8504, 0.7602, 0.8368]]}, "structure_after_r2scan": {"lattice_angstrom": [[10.88, 0.0, 0.0], [0.0, 10.88, 0.0], [0.0, 0.0, 32.617]], "sites_fractional": [["Si", 0.0119, 0.0257, 0.4202], ["Si", 0.2322, 0.2204, 0.416], ["Si", 0.9677, 0.4905, 0.4213], ["Si", 0.2825, 0.7624, 0.4217], ["Si", 0.4821, 0.986, 0.4169], ["Si", 0.7669, 0.2735, 0.4209], ["Si", 0.5154, 0.5137, 0.4204], ["Si", 0.7235, 0.723, 0.4182], ["Si", 0.1224, 0.3799, 0.3802], ["Si", 0.3727, 0.1202, 0.3727], ["Si", 0.1228, 0.8696, 0.3813], ["Si", 0.377, 0.6218, 0.376], ["Si", 0.6234, 0.3743, 0.3762], ["Si", 0.8725, 0.1302, 0.3763], ["Si", 0.6252, 0.8744, 0.3764], ["Si", 0.8678, 0.6232, 0.3744], ["Si", 0.0009, 0.254, 0.3355], ["Si", 0.2439, 0.9919, 0.3348], ["Si", 0.9996, 0.7497, 0.3359], ["Si", 0.2476, 0.4986, 0.3355], ["Si", 0.4997, 0.2497, 0.3341], ["Si", 0.7505, 0.0008, 0.335], ["Si", 0.5, 0.7496, 0.3345], ["Si", 0.7465, 0.4976, 0.3336], ["Si", 0.125, 0.125, 0.2919], ["Si", 0.375, 0.375, 0.2919], ["Si", 0.125, 0.625, 0.2919], ["Si", 0.375, 0.875, 0.2919], ["Si", 0.625, 0.125, 0.2919], ["Si", 0.875, 0.375, 0.2919], ["Si", 0.625, 0.625, 0.2919], ["Si", 0.875, 0.875, 0.2919], ["Si", 0.0, 0.0, 0.2502], ["Si", 0.25, 0.25, 0.2502], ["Si", 0.0, 0.5, 0.2502], ["Si", 0.25, 0.75, 0.2502], ["Si", 0.5, 0.0, 0.2502], ["Si", 0.75, 0.25, 0.2502], ["Si", 0.5, 0.5, 0.2502], ["Si", 0.75, 0.75, 0.2502], ["Si", 0.125, 0.375, 0.2085], ["Si", 0.375, 0.125, 0.2085], ["Si", 0.125, 0.875, 0.2085], ["Si", 0.375, 0.625, 0.2085], ["Si", 0.625, 0.375, 0.2085], ["Si", 0.875, 0.125, 0.2085], ["Si", 0.625, 0.875, 0.2085], ["Si", 0.875, 0.625, 0.2085], ["Si", 0.0, 0.25, 0.1668], ["Si", 0.25, 0.0, 0.1668], ["Si", 0.0, 0.75, 0.1668], ["Si", 0.25, 0.5, 0.1668], ["Si", 0.5, 0.25, 0.1668], ["Si", 0.75, 0.0, 0.1668], ["Si", 0.5, 0.75, 0.1668], ["Si", 0.75, 0.5, 0.1668], ["Si", 0.125, 0.125, 0.1251], ["Si", 0.375, 0.375, 0.1251], ["Si", 0.125, 0.625, 0.1251], ["Si", 0.375, 0.875, 0.1251], ["Si", 0.625, 0.125, 0.1251], ["Si", 0.875, 0.375, 0.1251], ["Si", 0.625, 0.625, 0.1251], ["Si", 0.875, 0.875, 0.1251], ["Si", 0.001, 0.9999, 0.0809], ["Si", 0.2452, 0.2546, 0.0827], ["Si", 0.0006, 0.5005, 0.0826], ["Si", 0.2474, 0.7534, 0.0803], ["Si", 0.4974, 0.0031, 0.0837], ["Si", 0.7501, 0.25, 0.0815], ["Si", 0.4988, 0.502, 0.0839], ["Si", 0.7497, 0.7513, 0.085], ["Si", 0.1224, 0.3804, 0.0377], ["Si", 0.3763, 0.1318, 0.0425], ["Si", 0.1273, 0.8805, 0.0345], ["Si", 0.3754, 0.624, 0.0402], ["Si", 0.6261, 0.383, 0.0417], ["Si", 0.8737, 0.1241, 0.0377], ["Si", 0.6251, 0.8775, 0.0441], ["Si", 0.8744, 0.6283, 0.0435], ["Si", 0.011, 0.2389, 0.9955], ["Si", 0.2364, 0.0417, 0.9962], ["Si", 0.9761, 0.7615, 0.9981], ["Si", 0.2796, 0.4769, 0.9967], ["Si", 0.4886, 0.2713, 0.0013], ["Si", 0.7655, 0.9709, 0.9987], ["Si", 0.5212, 0.7374, 0.0025], ["Si", 0.7309, 0.5292, 0.0006], ["O", 0.4816, 0.8056, 0.9604], ["O", 0.297, 0.0379, 0.9505], ["O", 0.7811, 0.1122, 0.7594], ["O", 0.1587, 0.2617, 0.874], ["O", 0.8917, 0.329, 0.5823], ["O", 0.7782, 0.7684, 0.4611], ["O", 0.4166, 0.2127, 0.8785], ["Nd", 0.5014, 0.2468, 0.4878], ["Nd", 0.8538, 0.573, 0.7604], ["O", 0.5719, 0.2569, 0.5557], ["Nd", 0.5009, 0.0474, 0.9212], ["O", 0.2935, 0.6548, 0.6578], ["Nd", 0.213, 0.1714, 0.5235], ["O", 0.4428, 0.6367, 0.7481], ["O", 0.8474, 0.894, 0.7161], ["O", 0.7018, 0.2306, 0.4621], ["Nd", 0.7111, 0.7772, 0.9194], ["Zn", 0.7358, 0.2809, 0.5665], ["O", 0.8619, 0.8574, 0.9857], ["Zn", 0.5426, 0.3817, 0.7758], ["Zn", 0.3487, 0.7419, 0.7112], ["Nd", 0.9593, 0.7822, 0.6717], ["Zn", 0.0866, 0.5951, 0.8246], ["Zn", 0.3202, 0.516, 0.7741], ["O", 0.9888, 0.4616, 0.8035], ["Zn", 0.1422, 0.5529, 0.6603], ["O", 0.3837, 0.0601, 0.534], ["Zn", 0.4043, 0.7499, 0.9088], ["O", 0.3789, 0.8798, 0.4306], ["O", 0.6974, 0.4459, 0.7954], ["O", 0.2422, 0.0913, 0.6648], ["O", 0.0268, 0.6308, 0.7159], ["O", 0.4302, 0.6043, 0.8744], ["O", 0.898, 0.3896, 0.7279], ["Nd", 0.4669, 0.7376, 0.8192], ["Zn", 0.4465, 0.3725, 0.5765], ["Nd", 0.793, 0.9459, 0.507], ["Zn", 0.0748, 0.1689, 0.8327], ["Nd", 0.354, 0.1492, 0.8097], ["O", 0.4508, 0.9524, 0.8057], ["O", 0.4027, 0.1333, 0.7381], ["O", 0.7752, 0.7924, 0.6251], ["Zn", 0.9354, 0.1485, 0.581], ["O", 0.3253, 0.3375, 0.5349], ["O", 0.1112, 0.5446, 0.8804], ["Nd", 0.2926, 0.5496, 0.52], ["Nd", 0.5607, 0.0331, 0.5854], ["O", 0.1306, 0.8604, 0.6293], ["Nd", 0.0782, 0.8856, 0.8628], ["O", 0.7235, 0.2759, 0.6592], ["O", 0.2456, 0.524, 0.9512], ["O", 0.7702, 0.0889, 0.5641], ["O", 0.5818, 0.2073, 0.8006], ["Nd", 0.9747, 0.0147, 0.7614], ["Zn", 0.571, 0.5619, 0.7139], ["Nd", 0.2953, 0.4304, 0.8804], ["O", 0.6325, 0.039, 0.652], ["O", 0.8063, 0.5667, 0.5444], ["O", 0.7095, 0.9989, 0.9534], ["O", 0.1368, 0.3778, 0.6607], ["Zn", 0.1785, 0.1381, 0.9159], ["O", 0.9579, 0.2748, 0.9511], ["O", 0.4754, 0.8549, 0.6156], ["O", 0.9794, 0.7486, 0.8055], ["Zn", 0.2486, 0.9454, 0.6961], ["O", 0.1067, 0.5477, 0.5467], ["Nd", 0.6699, 0.004, 0.82], ["O", 0.4292, 0.3732, 0.6347], ["O", 0.683, 0.7828, 0.8048], ["O", 0.1281, 0.1447, 0.9871], ["Zn", 0.5969, 0.3944, 0.6569], ["O", 0.4551, 0.5597, 0.5669], ["Nd", 0.6675, 0.6807, 0.5782], ["O", 0.103, 0.8854, 0.7235], ["Zn", 0.953, 0.4927, 0.5697], ["Zn", 0.3062, 0.8067, 0.6163], ["Nd", 0.6193, 0.8251, 0.6693], ["O", 0.2363, 0.7942, 0.8975], ["O", 0.0113, 0.6904, 0.9566], ["O", 0.0896, 0.0829, 0.5688], ["O", 0.466, 0.4554, 0.4624], ["O", 0.8023, 0.6271, 0.8815], ["O", 0.5455, 0.8526, 0.8815], ["Zn", 0.1168, 0.7348, 0.7557], ["Zn", 0.118, 0.0465, 0.6273], ["O", 0.9063, 0.0903, 0.8318], ["Zn", 0.0707, 0.3826, 0.7532], ["O", 0.8144, 0.3128, 0.8711], ["O", 0.8734, 0.3758, 0.4303], ["O", 0.6325, 0.6418, 0.9871], ["O", 0.4009, 0.3986, 0.8151], ["Nd", 0.918, 0.4636, 0.9046], ["O", 0.274, 0.7686, 0.5545], ["O", 0.5519, 0.2116, 0.9622], ["O", 0.1242, 0.1232, 0.4309], ["O", 0.2776, 0.7086, 0.4676], ["O", 0.6033, 0.8656, 0.5379], ["O", 0.9101, 0.8036, 0.5326], ["O", 0.0461, 0.0281, 0.9095], ["O", 0.9546, 0.1343, 0.6439], ["O", 0.8304, 0.892, 0.8764], ["Nd", 0.0667, 0.7424, 0.5721], ["O", 0.171, 0.0203, 0.8194], ["O", 0.0471, 0.2123, 0.7733], ["O", 0.3016, 0.2449, 0.4585], ["O", 0.6521, 0.1159, 0.8775], ["O", 0.2376, 0.4019, 0.7411], ["O", 0.5867, 0.5833, 0.648], ["O", 0.5943, 0.9373, 0.7315], ["Nd", 0.9307, 0.3592, 0.6594], ["Zn", 0.4176, 0.5632, 0.6276], ["Zn", 0.7245, 0.8245, 0.7501], ["Nd", 0.6166, 0.1525, 0.7193], ["Nd", 0.8467, 0.2856, 0.7971], ["Zn", 0.8815, 0.6526, 0.4978], ["O", 0.7861, 0.4819, 0.9587], ["O", 0.531, 0.379, 0.7163], ["Nd", 0.4076, 0.8659, 0.5108], ["Zn", 0.1578, 0.6621, 0.9252], ["O", 0.9952, 0.5944, 0.6252], ["Zn", 0.4222, 0.9491, 0.745], ["Zn", 0.7885, 0.1027, 0.6465], ["O", 0.5264, 0.0373, 0.4606], ["O", 0.6158, 0.6227, 0.4294], ["O", 0.9475, 0.9968, 0.4624], ["O", 0.3801, 0.3681, 0.9866], ["Nd", 0.8558, 0.1139, 0.9032], ["Nd", 0.3084, 0.284, 0.6887], ["O", 0.2312, 0.6633, 0.7954], ["Nd", 0.5988, 0.3171, 0.8612], ["O", 0.996, 0.5671, 0.4615], ["O", 0.7111, 0.6705, 0.7171], ["Zn", 0.8288, 0.7464, 0.8392]]}, "definitions": "The barrier for holes is the channel's valence edge less the insulator's, and that for electrons is the insulator's conduction edge less the channel's. By our own rule, the glass's valence edge passes over one filled level for every 20 anions, which in oxides usually puts it 0.2 to 0.7 eV under the highest, and with nitrogen can put it further. Its conduction edge passes over up to as many empty levels that are spread over fewer than ten atoms.", "run_times": ["r²SCAN and HSE06 on the channel's crystal in our DFT code (8 atoms): 26 s on 16 vCPUs (Intel Xeon).", "melt, quench and vibrations of the glass with PET-MAD, 6 runs (108 atoms): 2,023 to 2,777 s each on 4 vCPUs (AMD EPYC).", "r²SCAN relaxation of the glass in our DFT code, 6 runs (108 atoms): 214 to 611 s each on 16 vCPUs (AMD EPYC, Intel Xeon).", "levels of the glass in our DFT code, once with HSE06 and twice with dielectric-dependent PBE0, 6 runs (108 atoms): 543 to 643 s each on 16 vCPUs (Intel Xeon).", "melt and quench of the insulator on the channel with PET-MAD, 10 runs (221 atoms): 904 to 1,437 s each on 16 vCPUs (AMD EPYC).", "r²SCAN relaxation of the stack in our DFT code, 10 runs (221 atoms): 202 to 456 s each on 16 vCPUs (AMD EPYC, Intel Xeon)."]}